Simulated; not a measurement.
{"formula": "BaMg2Ge2", "space_group": "I4/mmm", "property": "dilute substitutional solute", "of": {"solute": "B", "on_the_site_of": "Ge"}, "method": {"name": "r²SCAN supercell, relaxed in a fixed cell and corrected for its strain", "program": "dft", "known_error": "In pure non-magnetic metals, plain r²SCAN missed 22 measured heats of solution by 0.13 eV on average and up to 0.5, 32 changes of volume by 0.6 Å³ and up to 3.8, with transition metals' the worst, and 18 bindings with a vacancy by 0.07 eV and up to 0.2, and all three heats at saturation were 0.3 to 0.7 eV too high; no compound was checked."}, "notes": ["One atom of B took the place of one of Ge in a supercell of 50 atoms that repeats every 10.4 Å, and the atoms were relaxed in the fixed cell."], "structure": {"cell": {"a": 4.666, "c": 11.353}, "sites": [["Ba", "2a", 0, 0, 0], ["Mg", "4d", 0, 0.5, 0.25], ["Ge", "4e", 0, 0, 0.3839]], "relaxed_in": "r²SCAN", "starting_structure": "a measured one from the Crystallography Open Database"}, "values": {"replaces": "Ge", "heat_of_solution_from_its_element_eV": 1.8, "chemical_potential_of_the_replaced_atom_for_that_heat_from_its_element_eV": -0.59, "heat_of_solution_at_saturation_eV": 2.2, "change_of_volume_Å3_per_solute_atom": -16.2}, "ground_state": {"method": "r²SCAN", "program": "dft", "energy_above_hull_meV_per_atom": 0, "magnetic_order": "none"}, "notes_on_the_results": {"notes": ["Its heat of solution on Ge is 1.80 eV, counted from α-rhombohedral B (space group R-3m). That is for the growth of the host that favours the solute most, with a chemical potential, counted from the element at 0 K, of −0.59 eV for Ge, in equilibrium with solid BaMgGe from the Materials Project and solid Ba₅Mg₁₉Ge₁₂ (structure by analogy). At saturation the heat on Ge is 2.20 eV, with chemical potentials, counted from the elements at 0 K, of −0.41 eV for B and −0.59 eV for Ge, in equilibrium with solid BaMgGe from the Materials Project, solid BaB₆ from the Materials Project and solid Ba₅Mg₁₉Ge₁₂ (structure by analogy). That heat depends on how stable solid Ba₅Mg₁₉Ge₁₂ really is, for which only a predicted structure was used. The higher the heat at saturation, the less dissolves there. The other elements' sites weren't calculated, and may be cheaper.", "Relaxing moves the nearest atoms: 1 Ge by 0.34 Å inwards; 4 Mg by 0.20 Å inwards. The B stays on the site, and as nearest neighbours has 1 Ge at 2.31 Å and 4 Mg at 2.58 Å. By the cell's stress and the host's bulk modulus, each atom of B would shrink the crystal by 16.2 Å³, or 66% of a mean atom's volume. For the fixed cell's strain, 0.02 eV has been taken off its energy there. For a large misfit, larger cells changed the heats by up to 0.2 eV in our three tests, and may change them by more. This state has no moments, and no run started with one on the solute.", "No site between the atoms was calculated, and B usually prefers one in a metal. The cell was relaxed again after the B had been pushed 0.3 Å off its place, so that no symmetry could hold it. That gained no more than 0.02 eV. A lower form may still have been missed. Zero-point motion and the entropy of vibrations are left out."]}, "run_times": {"this_property": ["Choice of a supercell: 3 s on 16 vCPUs (AMD EPYC).", "r²SCAN single point, 4 runs: from 25 s (5 atoms, 1,500 k-points) to 3.9 min (50 atoms, 150 k-points) on 16 vCPUs (AMD EPYC), summing to 5.4 min.", "r²SCAN relaxation in a fixed cell, 3 runs (50 atoms, 18 k-points): from 60 s (4 steps) to 63 s (6 steps) on 16 vCPUs (AMD EPYC), summing to 3.0 min.", "Together these used 2.3 vCPU-hours.", "Its runs, timed or not, include those on the perfect crystal, but not any shared ones behind its elements' energies and its competing phases."]}}